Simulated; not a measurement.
{"material": "amorphous SiO₂/largely crystalline HfO₂ with an oxide layer of 50% Ho and 50% Tl", "family": "dipole layers between amorphous silica and largely crystalline hafnia", "design": {"dopant": "Ho", "codopant": "Tl", "share": 50}, "added_cations_1e14_per_cm2": {"Ho": 3.63, "Tl": 3.63}, "method": "Learned potentials made this structure. NEP89 quenched the two films, and PET-MAD relaxed them, and then, with every mass set to 25 u, melted the middle of the stack at 5000 K, held it at 3200 K for 4.5 ps, cooled it to 1400 K in 9 ps and then to 100 K, and relaxed it. r²SCAN in our DFT code at 500 eV (PAW, Γ point, dipole correction) then relaxed it for up to 12 steps, towards 0.12 eV/Å. Atoms tagged 0 stayed where the potentials put them, and those tagged 2 moved as one body. The undoped stacks' and crystalline oxides' values were calculated beforehand in our DFT code, with the same PAW files. A threshold shift is the vacuum step of a blank, which is the same stack with a layer of HfO₂, less this stack's. The learned potential is poor for open 4f shells, so it melted Y in place of Ho, and only the DFT relaxation tells the two apart. There Ho is trivalent, with its 4f electrons held in the core, so their levels are left out of the gap.", "check_against_measurements": "This method missed its check: for six elements, differences between mean shifts were 0.32 V off, where 0.25 was allowed and predicting no change gives 0.44. That supports a large change's direction, and not its size. The other quantities are unchecked. No measured shift was compared for Ho. No measured shift was compared for Tl.", "limits": "There is no silicon channel, gate metal or fixed charge, and the layer was put at the interface by hand. The potentials have no explicit long-range electrostatics. PET-MAD's energies favour large dipoles more than r²SCAN's do, so it probably exaggerates differences between layers. The slab's free faces can set its gap. The melt's height is fixed by an assumed volume for each oxide, which the added thickness mostly repeats.", "note": "This is one small glass. Its step scatters from glass to glass by 0.6 to 1.2 V, depending on the layer, so only the mean of many is a prediction. A state's shares are as our DFT code divides it among the atoms, and another division would give other shares.", "caution": "Some of these results are doubtful; see the notes after them.", "zero_of_the_shifts": "The blank only adds HfO₂ to HfO₂, which should shift nothing, yet its vacuum step lies 0.26 ± 0.05 V from that of the stack with no layer, for an unknown cause. So the zero of these shifts is unsure by about that much, and those from the blank were mostly more negative than the measured ones.", "threshold_shift_of_all_cells_V": {"mean": -0.807, "standard_error": 0.076, "cells": 126, "mean_from_the_stack_with_no_layer": -0.536}, "r2SCAN": {"vacuum_step_hafnia_less_silica_eV": 1.312, "slab_gap_eV": 2.634, "highest_filled_state_shares": {"Si": 0.0, "O": 0.7, "Hf": 0.05, "Ho": 0.0, "Tl": 0.25}, "lowest_empty_state_shares": {"Si": 0.09, "O": 0.42, "Hf": 0.0, "Ho": 0.0, "Tl": 0.49}, "threshold_shift_V": -2.717, "largest_force_left_eV_per_angstrom": 0.078, "dopants": {"Ho": {"effective_coordination_number": 5.09, "oxygen_bond_angstrom": 2.255, "share_of_its_oxygens_on_Si": 0.41, "share_of_its_oxygens_on_Hf": 0.65}, "Tl": {"effective_coordination_number": 4.49, "oxygen_bond_angstrom": 2.695, "share_of_its_oxygens_on_Si": 0.47, "share_of_its_oxygens_on_Hf": 0.53}}, "Si_O_Si_bridges": 44, "oxygens_on_one_Si": 8, "O_O_bonds": 0}, "structure_from_the_learned_potentials": {"cell_angstrom": [10.5, 10.5, 29.0], "elements": "Si O Si O O Si Si O Si O O O O Si O Si O O O O Si O Si O O Si Si Si O O O O Si O O Si O O O Si O O O Si O Si O O O O O O O Si Si O O O O O O O Si Si Si O Si O O Si O O O Hf O O O Hf Hf O Hf O O O O O O O O O O Hf O O O Hf O O O Hf O O O O O Hf O O O Hf O Hf O Hf Hf O Hf O O O O O Hf Hf O Hf Hf O O O Hf O Hf Hf O O Hf O O O Hf O Hf Hf Ho Ho O Ho Ho O Tl O O Tl O O Tl O O Tl", "tags": "0000110001101111111110100001111010101101010011010100110011100000000011001221112122121221222111111121221122212212212212111222111122122112212221111111111111111111", "positions_angstrom": [[4.75, 7.036, 8.718], [2.42, 5.132, 5.972], [0.911, 1.338, 6.237], [9.968, 1.146, 5.468], [7.684, 2.422, 12.251], [7.288, 5.607, 9.468], [4.015, 5.354, 6.349], [6.361, 6.863, 8.928], [9.177, 10.267, 5.901], [10.349, 8.547, 9.794], [6.179, 0.244, 12.208], [8.077, 5.046, 8.07], [1.345, 4.611, 12.99], [3.022, 10.001, 9.991], [6.217, 4.622, 10.144], [0.009, 9.976, 10.673], [3.42, 4.399, 10.214], [8.005, 6.805, 12.868], [4.238, 0.452, 9.272], [2.345, 8.749, 9.121], [1.949, 4.649, 9.533], [4.184, 5.686, 7.958], [4.019, 7.782, 11.676], [8.884, 2.545, 8.182], [4.571, 6.675, 5.561], [6.017, 2.934, 6.324], [1.333, 4.062, 6.565], [6.452, 1.634, 11.515], [2.738, 7.035, 12.426], [9.362, 4.58, 12.091], [3.646, 9.325, 11.334], [9.097, 10.41, 7.541], [0.282, 3.797, 12.015], [2.568, 8.235, 5.58], [1.562, 0.084, 10.597], [8.727, 3.839, 7.209], [9.766, 9.637, 12.037], [6.862, 1.291, 9.923], [7.56, 3.459, 6.12], [9.116, 6.169, 11.912], [10.188, 4.301, 6.572], [5.139, 2.612, 11.348], [1.618, 2.688, 5.731], [0.97, 7.788, 8.933], [1.361, 6.219, 9.263], [8.888, 2.115, 13.332], [4.386, 8.223, 7.657], [6.97, 8.767, 14.789], [6.209, 0.022, 7.576], [9.658, 0.663, 9.926], [0.701, 8.116, 7.398], [10.209, 9.089, 5.38], [0.875, 3.895, 10.507], [1.434, 6.3, 13.103], [6.171, 10.5, 5.946], [0.667, 1.459, 7.836], [8.484, 6.238, 10.361], [4.845, 4.969, 12.439], [4.165, 7.077, 10.192], [5.818, 1.536, 5.485], [7.659, 10.104, 5.37], [1.819, 3.884, 8.087], [4.148, 8.184, 6.035], [5.887, 1.155, 8.686], [1.2, 8.951, 6.094], [4.926, 4.071, 5.932], [9.696, 1.158, 8.426], [5.078, 9.391, 5.445], [10.37, 2.308, 12.546], [4.854, 4.198, 11.047], [1.77, 10.483, 6.106], [5.759, 2.565, 7.895], [4.859, 7.037, 15.494], [4.289, 2.68, 23.205], [0.289, 9.683, 21.617], [6.932, 4.512, 19.976], [1.611, 4.276, 19.998], [5.021, 6.38, 19.449], [6.955, 7.93, 22.102], [1.469, 8.058, 20.076], [4.292, 6.178, 23.204], [3.146, 0.93, 23.627], [1.209, 8.987, 17.721], [5.588, 7.928, 23.575], [9.24, 9.71, 18.048], [0.291, 6.182, 21.617], [5.54, 9.682, 21.619], [1.357, 6.554, 14.689], [0.336, 4.429, 23.572], [8.065, 2.68, 21.814], [8.068, 6.18, 21.812], [7.696, 3.369, 16.168], [6.823, 7.394, 19.841], [4.106, 2.4, 18.288], [9.618, 7.309, 19.141], [0.813, 6.214, 19.471], [6.753, 9.852, 17.19], [1.444, 0.926, 19.908], [8.396, 4.43, 23.625], [8.037, 5.964, 18.833], [5.537, 2.681, 21.618], [3.148, 7.931, 23.626], [9.399, 1.25, 19.461], [8.084, 7.26, 17.031], [0.286, 2.679, 21.614], [9.541, 2.679, 23.201], [3.145, 4.43, 23.63], [8.535, 0.607, 13.891], [5.587, 4.429, 23.574], [9.544, 9.679, 23.205], [6.567, 1.045, 19.955], [9.54, 6.179, 23.202], [0.339, 0.931, 23.574], [2.882, 3.947, 18.305], [1.704, 4.43, 22.101], [2.818, 9.681, 21.815], [0.026, 2.89, 19.525], [5.54, 6.179, 21.617], [4.559, 7.941, 18.065], [9.067, 3.149, 14.588], [8.432, 1.404, 16.498], [8.398, 0.932, 23.629], [4.291, 9.68, 23.204], [6.954, 0.93, 22.103], [6.124, 5.892, 17.851], [0.392, 9.815, 19.414], [6.152, 7.858, 16.81], [9.819, 8.968, 15.382], [2.815, 2.681, 21.816], [2.818, 6.179, 21.815], [5.664, 2.913, 19.483], [5.588, 0.932, 23.576], [1.704, 0.929, 22.1], [10.011, 7.996, 17.129], [9.644, 4.697, 19.478], [8.066, 9.68, 21.821], [1.706, 7.93, 22.1], [2.854, 6.111, 18.682], [8.397, 7.927, 23.628], [0.338, 7.931, 23.573], [6.953, 4.43, 22.1], [2.772, 4.669, 16.404], [7.783, 0.735, 18.382], [8.233, 10.088, 15.643], [0.443, 4.515, 16.021], [7.426, 9.11, 12.702], [6.316, 4.199, 15.043], [6.032, 6.097, 13.862], [2.889, 6.933, 16.656], [6.896, 2.637, 17.915], [4.061, 10.176, 19.285], [8.879, 4.686, 16.928], [0.119, 6.793, 12.204], [4.128, 3.126, 14.642], [0.97, 3.168, 17.743], [5.419, 7.77, 12.448], [1.057, 9.753, 13.82], [4.362, 4.471, 19.698], [0.658, 6.274, 17.3], [8.159, 7.494, 6.999]]}, "structure_after_r2SCAN": {"cell_angstrom": [10.5, 10.5, 29.0], "elements": "Si O Si O O Si Si O Si O O O O Si O Si O O O O Si O Si O O Si Si Si O O O O Si O O Si O O O Si O O O Si O Si O O O O O O O Si Si O O O O O O O Si Si Si O Si O O Si O O O Hf O O O Hf Hf O Hf O O O O O O O O O O Hf O O O Hf O O O Hf O O O O O Hf O O O Hf O Hf O Hf Hf O Hf O O O O O Hf Hf O Hf Hf O O O Hf O Hf Hf O O Hf O O O Hf O Hf Hf Ho Ho O Ho Ho O Tl O O Tl O O Tl O O Tl", "tags": "0000110001101111111110100001111010101101010011010100110011100000000011001221112122121221222111111121221122212212212212111222111122122112212221111111111111111111", "positions_angstrom": [[4.75, 7.036, 8.718], [2.42, 5.132, 5.972], [0.911, 1.338, 6.237], [9.968, 1.146, 5.468], [7.693, 2.501, 12.141], [7.288, 5.601, 9.459], [4.015, 5.354, 6.349], [6.361, 6.863, 8.928], [9.177, 10.267, 5.901], [10.332, 8.571, 9.75], [6.235, 0.272, 12.181], [8.077, 5.046, 8.07], [1.293, 4.738, 13.019], [3.022, 10.029, 9.95], [6.233, 4.608, 10.12], [0.024, 9.994, 10.654], [3.46, 4.421, 10.184], [8.011, 6.893, 12.824], [4.235, 0.478, 9.225], [2.34, 8.759, 9.101], [1.988, 4.668, 9.523], [4.184, 5.686, 7.958], [4.054, 7.854, 11.656], [8.884, 2.545, 8.182], [4.571, 6.675, 5.561], [6.017, 2.934, 6.324], [1.333, 4.062, 6.565], [6.459, 1.664, 11.486], [2.753, 7.104, 12.356], [9.364, 4.667, 11.981], [3.66, 9.386, 11.29], [9.097, 10.41, 7.541], [0.288, 3.895, 11.998], [2.568, 8.235, 5.58], [1.56, 0.118, 10.525], [8.727, 3.839, 7.209], [9.822, 9.656, 12.027], [6.876, 1.291, 9.9], [7.56, 3.459, 6.12], [9.113, 6.256, 11.86], [10.188, 4.301, 6.572], [5.136, 2.624, 11.315], [1.618, 2.688, 5.731], [0.97, 7.788, 8.933], [1.38, 6.23, 9.228], [8.908, 2.217, 13.21], [4.386, 8.223, 7.657], [7.079, 9.028, 14.789], [6.209, 0.022, 7.576], [9.642, 0.662, 9.919], [0.701, 8.116, 7.398], [10.209, 9.089, 5.38], [0.929, 3.955, 10.514], [1.424, 6.437, 13.038], [6.171, 10.5, 5.946], [0.667, 1.459, 7.836], [8.473, 6.322, 10.304], [4.884, 5.045, 12.394], [4.174, 7.12, 10.182], [5.818, 1.536, 5.485], [7.659, 10.104, 5.37], [1.819, 3.884, 8.087], [4.148, 8.184, 6.035], [5.887, 1.155, 8.686], [1.2, 8.951, 6.094], [4.926, 4.071, 5.932], [9.696, 1.158, 8.426], [5.078, 9.391, 5.445], [10.389, 2.374, 12.42], [4.875, 4.216, 11.05], [1.77, 10.483, 6.106], [5.759, 2.565, 7.895], [4.984, 7.325, 15.403], [4.481, 3.073, 23.014], [0.481, 10.077, 21.426], [7.078, 4.953, 19.802], [1.777, 4.636, 19.811], [5.21, 6.692, 19.316], [7.147, 8.323, 21.911], [1.691, 8.452, 19.872], [4.484, 6.572, 23.013], [3.338, 1.324, 23.436], [1.465, 9.251, 17.452], [5.78, 8.322, 23.383], [9.497, 10.083, 17.689], [0.483, 6.575, 21.425], [5.732, 10.076, 21.427], [1.361, 6.777, 14.6], [0.528, 4.823, 23.38], [8.257, 3.073, 21.622], [8.26, 6.574, 21.62], [7.934, 3.686, 16.019], [7.025, 7.794, 19.665], [4.442, 2.875, 17.921], [9.854, 7.729, 18.952], [1.02, 6.596, 19.32], [6.921, 10.166, 17.157], [1.682, 1.264, 19.685], [8.588, 4.823, 23.433], [8.231, 6.41, 18.718], [5.729, 3.074, 21.427], [3.34, 8.324, 23.435], [9.655, 1.545, 19.278], [8.284, 7.635, 16.905], [0.478, 3.072, 21.423], [9.733, 3.072, 23.01], [3.337, 4.824, 23.438], [8.612, 0.723, 13.786], [5.779, 4.822, 23.383], [9.736, 10.072, 23.014], [6.749, 1.428, 19.774], [9.732, 6.572, 23.011], [0.531, 1.324, 23.382], [3.08, 4.317, 18.147], [1.896, 4.824, 21.91], [3.01, 10.074, 21.623], [0.2, 3.273, 19.339], [5.732, 6.573, 21.426], [4.723, 8.276, 17.952], [9.097, 3.327, 14.364], [8.534, 1.69, 16.31], [8.59, 1.325, 23.438], [4.483, 10.074, 23.012], [7.146, 1.323, 21.912], [6.336, 6.25, 17.707], [0.63, 10.175, 19.177], [6.315, 8.177, 16.694], [9.967, 9.167, 15.138], [3.007, 3.074, 21.625], [3.01, 6.572, 21.623], [5.903, 3.309, 19.297], [5.78, 1.325, 23.385], [1.896, 1.323, 21.908], [10.26, 8.264, 16.9], [9.809, 5.073, 19.274], [8.258, 10.074, 21.63], [1.898, 8.323, 21.909], [3.072, 6.45, 18.556], [8.589, 8.321, 23.437], [0.53, 8.325, 23.382], [7.145, 4.823, 21.909], [2.994, 5.053, 16.271], [7.999, 1.095, 18.245], [8.422, 10.31, 15.636], [0.719, 4.866, 15.853], [7.549, 9.224, 12.753], [6.396, 4.421, 15.048], [6.012, 6.201, 13.822], [3.07, 7.338, 16.593], [7.294, 3.056, 17.867], [4.327, 10.564, 19.102], [9.171, 5.034, 16.601], [0.124, 6.873, 12.099], [4.354, 3.061, 15.161], [1.195, 3.494, 17.575], [5.452, 7.875, 12.417], [1.166, 10.132, 13.755], [4.53, 4.792, 19.575], [0.892, 6.563, 17.189], [8.33, 7.739, 7.462]]}, "notes_on_the_results": {"known_limit": "Where our DFT code holds a lanthanide's 4f shell in the core, it uses pslibrary's PAW files with an added f projector. That projector was set by agreement with VASP, so a repeat in VASP isn't wholly independent. "}, "run_times": ["melt and quench of 2 cells with the learned potential PET-MAD, 64 runs (160 atoms): 2,707 to 10,926 s each on 4 vCPUs (AMD EPYC, Intel Xeon).", "r²SCAN relaxation in our DFT code, 126 runs (160 atoms): 123 to 1,698 s each on 16 vCPUs (AMD EPYC, Intel Xeon).", "HSE06 single point in our DFT code, 4 runs (160 atoms): 469 to 783 s each on 16 vCPUs (AMD EPYC, Intel Xeon)."]}